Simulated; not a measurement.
{"material": "amorphous SiO₂/largely crystalline HfO₂ with an oxide layer of 75% Y and 25% Rb", "family": "dipole layers between amorphous silica and largely crystalline hafnia", "design": {"dopant": "Y", "codopant": "Rb", "share": 25}, "added_cations_1e14_per_cm2": {"Rb": 1.81, "Y": 5.44}, "method": "Learned potentials made this structure. NEP89 quenched the two films, and PET-MAD relaxed them, and then, with every mass set to 25 u, melted the middle of the stack at 5000 K, held it at 3200 K for 4.5 ps, cooled it to 1400 K in 9 ps and then to 100 K, and relaxed it. r²SCAN at 500 eV (PAW, Γ point, dipole correction) then relaxed it for up to 12 steps, towards 0.12 eV/Å. Atoms tagged 0 stayed where the potentials put them, and those tagged 2 moved as one body. The undoped stacks' and crystalline oxides' values were calculated beforehand in the DFT code, with the same PAW files. A threshold shift is the vacuum step of a blank, which is the same stack with a layer of HfO₂, less this stack's.", "check_against_measurements": "This method missed its check: for six elements, differences between mean shifts were 0.32 V off, where 0.25 was allowed and predicting no change gives 0.44. That supports a large change's direction, and not its size. The other quantities are unchecked. No measured shift was compared for Rb. Measured with Y alone, in other stacks: −0.14 V for 0.1 nm of its oxide, and −0.22 V for 0.7 nm (Zheng et al., IEEE Transactions on Electron Devices, 2022).", "limits": "There is no silicon channel, gate metal or fixed charge, and the layer was put at the interface by hand. The potentials have no explicit long-range electrostatics. PET-MAD's energies favour large dipoles more than r²SCAN's do, so it probably exaggerates differences between layers. The slab's free faces can set its gap. The melt's height is fixed by an assumed volume for each oxide, which the added thickness mostly repeats.", "note": "This is one small glass. Its step scatters from glass to glass by 0.6 to 1.2 V, depending on the layer, so only the mean of many is a prediction. A state's shares are as the DFT code divides it among the atoms, and another division would give other shares.", "zero_of_the_shifts": "The blank only adds HfO₂ to HfO₂, which should shift nothing, yet its vacuum step lies 0.26 ± 0.05 V from that of the stack with no layer, for an unknown cause. So the zero of these shifts is unsure by about that much, and those from the blank were mostly more negative than the measured ones.", "threshold_shift_of_all_cells_V": {"mean": -1.014, "standard_error": 0.09, "cells": 125, "mean_from_the_stack_with_no_layer": -0.749}, "r2SCAN": {"vacuum_step_hafnia_less_silica_eV": -0.64, "slab_gap_eV": 4.268, "highest_filled_state_shares": {"Si": 0.05, "O": 0.95, "Hf": 0.0, "Y": 0.0, "Rb": 0.0}, "lowest_empty_state_shares": {"Si": 0.01, "O": 0.43, "Hf": 0.56, "Y": 0.01, "Rb": 0.0}, "threshold_shift_V": -0.601, "largest_force_left_eV_per_angstrom": 0.073, "dopants": {"Rb": {"effective_coordination_number": 8.81, "oxygen_bond_angstrom": 3.149, "share_of_its_oxygens_on_Si": 1.0, "share_of_its_oxygens_on_Hf": 0.0}, "Y": {"effective_coordination_number": 4.55, "oxygen_bond_angstrom": 2.23, "share_of_its_oxygens_on_Si": 0.38, "share_of_its_oxygens_on_Hf": 0.62}}, "Si_O_Si_bridges": 44, "oxygens_on_one_Si": 9, "O_O_bonds": 0}, "structure_from_the_learned_potentials": {"cell_angstrom": [10.5, 10.5, 29.0], "elements": "Si Si O O O O Si Si O Si Si Si O O Si O O O O O Si Si Si O Si Si O O Si Si O Si O O O O O Si Si O O O O O O O O O O O Si O Si O O O Si O O O Si O O O O O O O O Si Si O O O O O Hf Hf Hf O O O Hf O O O O O Hf O Hf O Hf O O O O Hf O O Hf O Hf Hf Hf O O Hf Hf O Hf O O O O O Hf O O O O O Hf Hf Hf O Hf O Hf O O O O O O Hf O O O O O Hf O Hf O O Y O Rb O Y O O Y O Y O Y O O Y Rb", "tags": "111011101000100000101010100111110001000011100110010010100101111001100101112111111212122221212121122212221112112222121112212121122211112222221121111111111111111111", "positions_angstrom": [[1.467, 0.455, 12.316], [8.005, 1.143, 9.122], [2.3, 5.77, 9.459], [2.651, 1.291, 7.118], [2.257, 10.462, 13.616], [5.756, 9.582, 11.744], [4.676, 8.333, 12.098], [8.625, 1.405, 6.009], [8.363, 8.948, 12.153], [2.862, 2.906, 7.049], [1.826, 6.92, 8.402], [10.411, 3.842, 5.959], [5.983, 7.265, 12.071], [6.499, 3.457, 7.282], [7.624, 4.631, 7.326], [4.256, 3.054, 6.127], [7.015, 5.874, 6.502], [8.949, 10.359, 5.586], [5.233, 4.959, 9.492], [7.37, 8.236, 5.461], [8.999, 10.491, 11.848], [3.783, 0.12, 7.156], [3.624, 4.696, 9.627], [3.461, 9.398, 6.125], [6.945, 8.467, 11.532], [7.291, 8.768, 8.667], [8.755, 1.414, 7.652], [8.162, 0.955, 12.761], [0.008, 2.752, 13.69], [6.695, 4.036, 10.097], [0.046, 10.159, 12.212], [5.59, 4.599, 14.467], [2.096, 7.242, 5.256], [6.136, 8.044, 7.777], [7.091, 1.838, 5.523], [5.508, 0.703, 15.324], [9.135, 4.276, 6.872], [0.604, 6.722, 5.743], [6.324, 7.329, 6.313], [3.176, 3.6, 8.507], [3.889, 2.313, 12.966], [1.017, 2.064, 12.548], [7.408, 2.536, 9.606], [7.843, 4.937, 8.89], [9.776, 2.42, 5.377], [7.444, 8.006, 10.049], [1.625, 8.362, 9.204], [1.421, 3.504, 6.542], [3.222, 7.095, 7.578], [7.605, 4.67, 11.351], [3.409, 7.758, 6.1], [8.639, 8.682, 7.708], [8.077, 4.546, 12.9], [4.869, 7.239, 5.592], [3.67, 8.365, 10.802], [10.0, 7.893, 5.478], [8.78, 8.806, 6.059], [2.176, 0.074, 10.825], [7.026, 10.352, 8.915], [9.408, 3.563, 12.821], [4.415, 3.525, 12.086], [0.48, 3.76, 14.933], [4.804, 4.802, 13.068], [5.224, 0.85, 6.931], [3.758, 9.966, 8.617], [5.653, 3.16, 11.126], [3.227, 4.108, 11.084], [0.204, 5.249, 5.122], [0.657, 6.54, 7.36], [2.815, 9.371, 9.859], [5.748, 2.313, 6.41], [9.045, 0.55, 10.277], [6.021, 0.872, 18.073], [6.148, 4.339, 18.007], [7.95, 2.509, 23.872], [10.046, 1.501, 14.657], [7.638, 5.887, 18.253], [4.866, 4.291, 19.684], [5.312, 7.696, 19.639], [4.215, 6.096, 18.843], [4.04, 8.766, 18.52], [2.7, 6.014, 23.866], [0.004, 7.776, 19.698], [10.391, 2.512, 23.815], [8.606, 1.604, 19.509], [7.952, 6.008, 23.867], [2.693, 9.513, 23.87], [10.345, 7.765, 21.858], [9.096, 7.761, 23.445], [0.561, 3.891, 17.85], [6.509, 9.509, 22.345], [0.878, 2.595, 20.153], [9.097, 0.758, 23.447], [2.767, 6.355, 16.031], [7.622, 4.256, 22.055], [8.485, 2.124, 16.662], [9.192, 9.253, 19.528], [3.843, 0.76, 23.445], [5.096, 0.759, 21.86], [7.625, 0.757, 22.059], [2.284, 2.455, 18.583], [5.096, 7.758, 21.858], [3.844, 7.762, 23.442], [3.846, 4.261, 23.447], [2.266, 9.488, 18.068], [5.962, 9.581, 20.256], [8.84, 6.149, 16.673], [1.26, 6.014, 22.339], [10.097, 0.458, 19.763], [6.353, 5.927, 20.218], [6.51, 6.008, 22.344], [7.624, 7.76, 22.057], [5.096, 4.26, 21.862], [10.347, 0.76, 21.859], [1.051, 5.929, 20.216], [10.392, 6.013, 23.812], [4.277, 5.361, 16.816], [3.2, 0.666, 18.772], [6.196, 2.569, 20.138], [2.374, 7.764, 22.051], [2.375, 0.764, 22.054], [3.703, 2.643, 20.102], [6.509, 2.506, 22.345], [7.371, 2.474, 18.306], [1.257, 9.514, 22.34], [0.995, 7.859, 17.924], [10.278, 4.405, 19.74], [10.388, 9.514, 23.814], [1.26, 2.512, 22.342], [2.698, 2.513, 23.871], [6.514, 7.607, 18.025], [0.581, 0.798, 18.001], [8.517, 4.078, 18.854], [9.147, 6.312, 19.506], [5.134, 9.509, 23.813], [9.097, 4.258, 23.442], [5.14, 2.509, 23.819], [5.142, 6.013, 23.818], [7.945, 9.51, 23.878], [2.374, 4.262, 22.055], [3.511, 3.909, 17.995], [0.088, 2.294, 16.478], [10.346, 4.258, 21.857], [4.957, 0.867, 19.784], [3.06, 9.679, 16.242], [1.259, 9.489, 20.144], [3.597, 1.546, 14.912], [8.49, 6.014, 13.375], [0.448, 2.962, 9.895], [3.899, 8.145, 13.446], [2.241, 8.417, 14.694], [4.63, 3.718, 15.477], [7.031, 3.874, 14.016], [7.623, 0.968, 14.817], [7.53, 9.374, 15.546], [5.637, 9.582, 16.741], [5.79, 5.914, 15.435], [0.637, 5.884, 16.359], [2.109, 2.095, 16.492], [0.234, 7.477, 14.948], [8.524, 7.47, 14.948], [9.717, 6.538, 10.722]]}, "structure_after_r2SCAN": {"cell_angstrom": [10.5, 10.5, 29.0], "elements": "Si Si O O O O Si Si O Si Si Si O O Si O O O O O Si Si Si O Si Si O O Si Si O Si O O O O O Si Si O O O O O O O O O O O Si O Si O O O Si O O O Si O O O O O O O O Si Si O O O O O Hf Hf Hf O O O Hf O O O O O Hf O Hf O Hf O O O O Hf O O Hf O Hf Hf Hf O O Hf Hf O Hf O O O O O Hf O O O O O Hf Hf Hf O Hf O Hf O O O O O O Hf O O O O O Hf O Hf O O Y O Rb O Y O O Y O Y O Y O O Y Rb", "tags": "111011101000100000101010100111110001000011100110010010100101111001100101112111111212122221212121122212221112112222121112212121122211112222221121111111111111111111", "positions_angstrom": [[1.569, 0.416, 12.25], [8.038, 1.118, 9.117], [2.3, 5.763, 9.443], [2.651, 1.291, 7.118], [2.34, 10.425, 13.56], [5.811, 9.536, 11.686], [4.755, 8.256, 12.0], [8.625, 1.405, 6.009], [8.436, 8.949, 12.125], [2.862, 2.906, 7.049], [1.826, 6.92, 8.402], [10.411, 3.842, 5.959], [6.08, 7.218, 12.011], [6.499, 3.457, 7.282], [7.624, 4.631, 7.326], [4.256, 3.054, 6.127], [7.015, 5.874, 6.502], [8.949, 10.359, 5.586], [5.255, 4.977, 9.461], [7.37, 8.236, 5.461], [9.107, 10.465, 11.773], [3.783, 0.12, 7.156], [3.649, 4.709, 9.611], [3.461, 9.398, 6.125], [7.024, 8.446, 11.511], [7.291, 8.768, 8.667], [8.755, 1.414, 7.652], [8.31, 0.995, 12.644], [0.197, 2.738, 13.537], [6.743, 4.026, 10.056], [0.146, 10.117, 12.136], [5.785, 4.526, 14.359], [2.096, 7.242, 5.256], [6.136, 8.044, 7.777], [7.091, 1.838, 5.523], [5.762, 0.632, 15.152], [9.135, 4.276, 6.872], [0.604, 6.722, 5.743], [6.324, 7.329, 6.313], [3.176, 3.6, 8.507], [3.957, 2.261, 12.85], [1.151, 2.033, 12.374], [7.51, 2.533, 9.593], [7.843, 4.937, 8.89], [9.776, 2.42, 5.377], [7.521, 7.997, 10.027], [1.631, 8.354, 9.202], [1.421, 3.504, 6.542], [3.222, 7.095, 7.578], [7.665, 4.624, 11.308], [3.409, 7.758, 6.1], [8.639, 8.682, 7.708], [8.235, 4.514, 12.81], [4.869, 7.239, 5.592], [3.755, 8.275, 10.701], [10.0, 7.893, 5.478], [8.78, 8.806, 6.059], [2.282, 0.018, 10.795], [7.026, 10.352, 8.915], [9.593, 3.57, 12.689], [4.485, 3.488, 12.007], [0.719, 3.729, 14.758], [4.973, 4.727, 12.977], [5.224, 0.85, 6.931], [3.758, 9.966, 8.617], [5.681, 3.108, 11.001], [3.278, 4.132, 11.075], [0.204, 5.249, 5.122], [0.657, 6.54, 7.36], [2.863, 9.32, 9.835], [5.748, 2.313, 6.41], [9.125, 0.475, 10.192], [6.338, 0.821, 17.875], [6.446, 4.255, 17.818], [8.301, 2.444, 23.662], [10.275, 1.475, 14.493], [7.936, 5.792, 18.08], [5.18, 4.223, 19.497], [5.668, 7.647, 19.445], [4.539, 6.058, 18.68], [4.362, 8.711, 18.36], [3.052, 5.949, 23.656], [0.352, 7.707, 19.472], [10.743, 2.447, 23.605], [8.937, 1.531, 19.316], [8.303, 5.943, 23.657], [3.045, 9.448, 23.66], [10.697, 7.7, 21.648], [9.448, 7.696, 23.235], [0.815, 3.811, 17.644], [6.861, 9.444, 22.135], [1.209, 2.531, 19.95], [9.449, 0.693, 23.237], [2.977, 6.278, 15.883], [7.974, 4.191, 21.845], [8.774, 2.065, 16.504], [9.538, 9.184, 19.355], [4.195, 0.695, 23.235], [5.447, 0.694, 21.65], [7.976, 0.692, 21.849], [2.604, 2.402, 18.4], [5.448, 7.693, 21.648], [4.195, 7.697, 23.232], [4.198, 4.196, 23.237], [2.587, 9.436, 17.917], [6.317, 9.522, 20.043], [9.104, 6.02, 16.472], [1.612, 5.949, 22.129], [10.419, 0.391, 19.573], [6.702, 5.867, 20.007], [6.861, 5.943, 22.134], [7.975, 7.695, 21.847], [5.447, 4.194, 21.652], [10.699, 0.695, 21.649], [1.39, 5.869, 20.002], [10.744, 5.948, 23.602], [4.514, 5.348, 16.679], [3.539, 0.627, 18.549], [6.519, 2.499, 19.948], [2.725, 7.699, 21.841], [2.726, 0.698, 21.844], [4.036, 2.57, 19.912], [6.86, 2.441, 22.135], [7.678, 2.416, 18.147], [1.609, 9.449, 22.13], [1.294, 7.855, 17.684], [10.599, 4.353, 19.544], [10.739, 9.449, 23.604], [1.612, 2.447, 22.132], [3.05, 2.448, 23.661], [6.834, 7.529, 17.811], [0.889, 0.709, 17.798], [8.806, 4.013, 18.73], [9.504, 6.251, 19.252], [5.486, 9.444, 23.602], [9.448, 4.192, 23.232], [5.492, 2.444, 23.609], [5.494, 5.948, 23.608], [8.297, 9.444, 23.668], [2.726, 4.197, 21.845], [3.771, 3.897, 17.858], [0.367, 2.196, 16.327], [10.698, 4.193, 21.647], [5.284, 0.804, 19.585], [3.371, 9.646, 16.084], [1.615, 9.422, 19.936], [3.83, 1.426, 14.778], [8.639, 5.993, 13.253], [0.362, 3.017, 9.833], [3.973, 8.07, 13.336], [2.386, 8.369, 14.636], [4.856, 3.646, 15.375], [7.231, 3.811, 13.931], [7.853, 0.937, 14.72], [7.792, 9.339, 15.404], [5.895, 9.516, 16.563], [5.992, 5.871, 15.278], [0.857, 5.711, 16.098], [2.386, 2.052, 16.314], [0.43, 7.378, 14.766], [8.747, 7.43, 14.845], [9.816, 6.576, 10.712]]}, "run_times": ["melt and quench of 2 cells with the learned potential PET-MAD, 64 runs (162 atoms): 2,376 to 4,956 s each on 4 vCPUs (AMD EPYC, Intel Xeon).", "r²SCAN relaxation, 126 runs (162 atoms): 130 to 880 s each on 16 vCPUs (AMD EPYC, Intel Xeon).", "HSE06 single point, 4 runs (162 atoms): 788 to 1,684 s each on 16 vCPUs (Intel Xeon)."]}